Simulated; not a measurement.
{"formula": "Sr2Pt5Si3", "space_group": "Ibam", "property": "electric field gradients and quadrupole couplings", "method": {"name": "r²SCAN", "program": "dft", "known_error": "These runs use's own PAW data, which differ from the ground state's."}, "notes": ["The gradients are for atoms at rest. Vzz is the tensor's principal value of largest size. A coupling is the size of eQVzz/h, for the isotope's tabulated quadrupole moment Q (Stone, IAEA, INDC(NDS)-0833, 2021). A site's number counts its element's sites in the structure's order.", "Spin–orbit coupling is left out, which can move the gradients at and beside Pt. In our tests it moved some heavy elements' by next to nothing, and Bi's in Bi₂Se₃ by over half."], "caution": "Some of these results are doubtful; see the notes after them.", "structure": {"cell": {"a": 9.426, "b": 12.53, "c": 6.394}, "sites": [["Sr", "8j", 0.2435, 0.3664, 0], ["Pt", "4a", 0, 0, 0.25], ["Pt", "8g", 0, 0.2238, 0.25], ["Pt", "8j", 0.1205, 0.6111, 0], ["Si", "4b", 0.5, 0, 0.25], ["Si", "8j", 0.1256, 0.1173, 0]], "relaxed_in": "r²SCAN", "starting_structure": "a calculated one from the Alexandria database"}, "values": {"sites": {"Sr": {"Vzz_1e21_V_per_m2": -2.21, "asymmetry": 0.57, "isotope": "87Sr", "quadrupole_coupling_size_MHz": 16.3, "highest_NQR_line_MHz": 2.65}, "Pt1": {"Vzz_1e21_V_per_m2": -25.6, "asymmetry": 0.91, "Vzz_axis": "along b"}, "Pt2": {"Vzz_1e21_V_per_m2": 23.9, "asymmetry": 0.54, "Vzz_axis": "along a"}, "Pt3": {"Vzz_1e21_V_per_m2": -7.76, "asymmetry": 0.44, "Vzz_axis": "at 32° to its shortest bond (to Si)"}, "Si1": {"Vzz_1e21_V_per_m2": -1.26, "asymmetry": 0.17}, "Si2": {"Vzz_1e21_V_per_m2": -1.88, "asymmetry": 0.32}}}, "ground_state": {"method": "r²SCAN", "program": "dft", "energy_above_hull_meV_per_atom": 19, "magnetic_order": "none"}, "notes_on_the_results": {"notes": ["By Löwdin's projections in the DFT code, Pt1's d orbitals hold 9.01 electrons, and dxy + dx²−y² − (dxz + dyz)/2 − dz² is +0.12, with z along the axis of Vzz; Pt2's d orbitals hold 9.06 electrons, and dxy + dx²−y² − (dxz + dyz)/2 − dz² is −0.08, with z along the axis of Vzz; Pt3's d orbitals hold 9.00 electrons, and dxy + dx²−y² − (dxz + dyz)/2 − dz² is −0.06, with z along the axis of Vzz. These counts move charge from anions to cations, so they compare only between sites with like neighbours, and to about 0.03 electron. A positive imbalance makes Vzz more positive, but uneven p orbitals, which aren't counted, often outweigh it.", "The gradient at Pt1, Pt2 and Pt3 is what is left of large parts that cancel.", "At Sr, Si1 and Si2, a coarser mesh of k-points may change the gradient by up to a quarter, or by 0.04 × 10²¹ V/m² where it is small.", "We haven't compared a gradient at Pt1, Pt2 and Pt3 with measurement, so the known error doesn't cover it.", "Where the asymmetry is near 1, Vzz's sign and axis say little."]}, "run_times": {"this_property": ["r²SCAN single point with electric field gradients (20 atoms, 576 k-points): 4.0 min on 4 vCPUs (Intel Xeon).", "r²SCAN single point with electric field gradients on a coarser k-mesh as a check (20 atoms, 256 k-points): 2.1 min on 4 vCPUs (Intel Xeon).", "r²SCAN single point (20 atoms, 256 k-points): 25 s on 16 vCPUs (Intel Xeon).", "Together these used 31 vCPU-minutes."]}}